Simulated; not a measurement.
{"subject": "A step of wet etching: the Si–N bond of Si(NHSiH₃)₃–NH₂, attacked in water by H₃O⁺ (hydrolysis), with 3 further water molecules", "context": "The cluster is a free molecule that stands for one site of silicon nitride, with no lattice to hold it. The etchant is met in acid baths. Clusters and etchants are crossed systematically, so this needn't be a workable etch, and one step's rate isn't a film's etch rate.", "cluster_smiles": "[SiH3]N[Si:1](N[SiH3])(N[SiH3])[NH2:2]", "etchant_smiles": "[OH3+:3]", "numbered_atoms": "1 is the centre, 2 leaves it, and 3 or an atom like it attacks. Protons on N, O, S and halogens are free to move, so the names are of the starting forms.", "total_charge": 1, "method": {"search": "A learned potential (OrbMol-v2), with a correction for the solvent that we fitted to DFT, searched at random for the complexes, intermediates and saddles, with protons passing directly or by way of the other molecules. It kept only paths on which the named etchant breaks the named bond, though a water may bind the centre too, and which leave the cluster's other bonds whole. So an attack by another of the molecules, on another bond or on a capping group may be faster. Most of that search ran on a quicker network that we taught to copy the potential, which then refined the lowest. All structures are closed shells, so no path by way of radicals, or of the solid's own electrons and holes, was searched.", "structures_and_vibrations": "B3LYP-D4 in PySCF, in a C-PCM continuum of water with SMD's radii (but at least 2 Å for metals), then converged the lowest candidates, followed each saddle downhill to both its ends by relaxations in short steps, and gave the vibrations, by differences of its forces. Its basis is def2-SVP on H to F, and def2-TZVP on heavier atoms without the main groups' f functions, with diffuse functions on N, chalcogens and halogens. Every structure, vibration and energy here is from DFT or beyond. ", "energies": "Final energies are single points by PySCF, in the def2-TZVPD basis with density fitting, in SMD's continuum of water at 25 °C, with SMD18's radii for Br and I and at least 2 Å for each metal. Elements past Kr have def2's scalar-relativistic core potentials, and there is no other relativity, no spin–orbit coupling and no counterpoise correction. The second continuum is C-PCM, with 1.2 times the van der Waals radii (1.32 Å for H, and at least 2.4 Å for metals) and no surface tensions. The values in a vacuum are on the same structures. There most ions with two or more negative charges don't bind their last electrons, which only the basis holds in. CCSD(T) is a composite estimate of its basis limit in a vacuum, with ωB97M-V's solvation energy added: Hartree–Fock in quadruple zeta, MP2's correlation extrapolated from triple and quadruple zeta (both by PySCF), and Psi4's DLPNO-CCSD(T) less its local MP2 in triple zeta, with its normal cut-offs, but for a tight one on pairs and looser ones on triples. The bases are jun-cc-pV(n+d)Z for H, B to F and Al to Cl, cc-pwCVnZ for the d block, and aug-cc-pwCVnZ less its highest diffuse shell for the heavier p block, with core potentials from Cu on. The d block's outer cores and the heavier p block's d shells are correlated, and other cores are frozen. On 14 small reactions of ours, the local approximation was 0.014 eV (0.6% of their mean size) from canonical CCSD(T) on average, and at most 0.04 eV (3%), and bound every complex a little too weakly.", "charges_and_bond_orders": "Charges, Wiberg's bond orders (both in intrinsic atomic orbitals) and frontier levels are ωB97M-V's in SMD. Atoms are numbered by their lines in that point's own structure, and angles are in degrees.", "free_energies": "A free energy adds to each method's energy the zero-point and thermal terms of a rigid rotor and harmonic oscillator, with Grimme's free-rotor entropy for soft modes, at 1 mol/L. Each state is the lowest arrangement that was found for it, with no symmetry number or entropy of conformers, so values are for one bond. Changes of conformer and of hydrogen bonds, the moves of protons away from an intermediate's centre or within the reactants' and products' complexes, and a metal's uptake of water are all taken to be fast.", "barriers_and_rates": "The barrier is the largest rise in free energy along the path, from the separate reactants, their complex, or any intermediate that is reached before that rise's top. B3LYP-D4, with estimated thermal terms, judges which minima off the path are so reached. But where such a minimum seemed deep enough to raise the barrier, and its way in lay within about 30 kJ/mol of that top, ωB97M-V at 25 °C settles it for all methods. Every method's barrier is along the path that is lowest by ωB97M-V, which needn't be its own lowest. Rates are Eyring's, with no tunnelling or recrossing. The continuum is that of pure water at 25 °C at every temperature, which is a rough stand-in for a hot or concentrated bath, and its own entropy is counted in the energy. Bringing molecules together costs a gas's entropy here, so a barrier from the separate reactants probably grows too fast with temperature, by roughly 15 kJ/mol in 100 K, and these rates give no reliable activation energy."}, "known_errors": "These calculations missed their check against measurements, in every method. On 31 measured rates of molecules in water, ωB97M-V's barriers are 13 kJ/mol (17%) off on average, which is over a hundredfold in rate. It orders 49 of 53 clearly different pairs of molecules' rates rightly, but its differences are about as far off as the measured ones are large. Against 19 etch rates of Si, Ge and their compounds, each taken as one site's barrier, it's 27 kJ/mol (30%) off, and orders only 16 of 21 clear pairs rightly, so it doesn't predict selectivities. Its 22 activation energies are 30 kJ/mol (51%) too low on average. No molecule tested an oxidation, fluoride's attack on Si, or any bond of Si or Ge but Si–O, and nothing tested HfO₂, ZrO₂, a low-k film or any III–V compound but AlN. For Si–N bonds, ωB97M-V's barriers are 38 kJ/mol (40%) too low on average against six etch rates of silicon nitride, and they wrongly make it faster than silica in dilute HF. Water's own path also runs in such a bath, so a barrier above water's doesn't mean that this etchant slows the step. In our own tests, three new searches in place of the one, with an earlier and less thorough way of following them up, moved 102 barriers by 4 kJ/mol (6%) on average, 13 of them by over 10, and by at most 26. Converging and vibrating the structures again in a triple-zeta basis on every atom moved 21 smaller cases' barriers by 1.2 kJ/mol (1.4%) on average, and by at most 4. The forces leave out the grid's response. Adding it, on a finer grid, moved 34 structures' free energies by 0.3 kJ/mol on average (0.4% of a typical barrier), and by at most 3.", "separate_reactants": {"about": "The zero of every level is the cluster alone at 1 mol/L, and the etchant together with its waters at 1 mol/L, each in the continuum.", "cluster": {"centre": "Si2", "centre's_charge": 1.76, "centre's_neighbours": [{"atoms": "Si2–N1", "group": "NH₂, which leaves", "length_ang": 1.716, "bond_order": 0.82, "charge": -1.05, "hydrogen_bonds_accepted": 0}, {"atoms": "Si2–N3", "group": "NH(Si)", "length_ang": 1.729, "bond_order": 0.73, "charge": -1.2, "hydrogen_bonds_accepted": 0, "angle_from_the_leaving_atom": 116}, {"atoms": "Si2–N5", "group": "NH(Si)", "length_ang": 1.72, "bond_order": 0.76, "charge": -1.19, "hydrogen_bonds_accepted": 0, "angle_from_the_leaving_atom": 109}, {"atoms": "Si2–N7", "group": "NH(Si)", "length_ang": 1.724, "bond_order": 0.75, "charge": -1.2, "hydrogen_bonds_accepted": 0, "angle_from_the_leaving_atom": 110}], "highest_filled_eV": -9.426, "lowest_empty_eV": 0.859}, "etchant_with_its_waters": {"molecules": "H₃O⁺ + 3 H₂O", "highest_filled_eV": -12.24, "imaginary_modes_counted_as_real_per_cm": ["30i"]}}, "mechanism": "associative: the centre takes a new group, and the bond breaks afterwards", "lowest_path_found": [{"point": "the reactants' complex", "molecules": "Si₄H₁₅N₄⁺ + 4 H₂O", "free_energy_at_25_C_kJ_per_mol": {"ωB97M-V": -14.0, "PBE0-D3(BJ)": -18.4, "r²SCAN-D4": -14.0, "LC-ωPBE-D3(BJ)": -15.5, "CCSD(T)": -16.1, "ωB97M-V in C-PCM": -22.6}, "energy_without_thermal_terms_by_ωB97M-V_kJ_per_mol": -80.1, "centre": "Si3", "centre's_charge": 1.78, "centre's_neighbours": [{"atoms": "Si3–N8", "group": "NH₃, which leaves", "length_ang": 1.831, "bond_order": 0.56, "charge": -0.8, "hydrogen_bonds_accepted": 0}, {"atoms": "Si3–N2", "group": "NH(Si)", "length_ang": 1.699, "bond_order": 0.82, "charge": -1.19, "hydrogen_bonds_accepted": 0, "angle_from_the_leaving_atom": 107}, {"atoms": "Si3–N4", "group": "NH(Si)", "length_ang": 1.699, "bond_order": 0.82, "charge": -1.19, "hydrogen_bonds_accepted": 0, "angle_from_the_leaving_atom": 107}, {"atoms": "Si3–N6", "group": "NH(Si)", "length_ang": 1.693, "bond_order": 0.82, "charge": -1.19, "hydrogen_bonds_accepted": 0, "angle_from_the_leaving_atom": 106}]}, {"point": "saddle 1", "what": "Between the two ends of its descents, Si3–O12 forms.", "unstable_mode_per_cm": "76i", "that_mode_mostly_changes": ["Si3–O12"], "free_energy_at_25_C_kJ_per_mol": {"ωB97M-V": 15.3, "PBE0-D3(BJ)": 19.0, "r²SCAN-D4": 17.2, "LC-ωPBE-D3(BJ)": 16.2, "CCSD(T)": 19.4, "ωB97M-V in C-PCM": 14.6}, "energy_without_thermal_terms_by_ωB97M-V_kJ_per_mol": -67.9, "centre": "Si3", "centre's_charge": 1.73, "centre's_neighbours": [{"atoms": "Si3–N8", "group": "NH₃, which leaves", "length_ang": 1.925, "bond_order": 0.49, "charge": -0.76, "hydrogen_bonds_accepted": 0}, {"atoms": "Si3–N2", "group": "NH(Si)", "length_ang": 1.728, "bond_order": 0.79, "charge": -1.16, "hydrogen_bonds_accepted": 1, "angle_from_the_leaving_atom": 94}, {"atoms": "Si3–N4", "group": "NH(Si)", "length_ang": 1.711, "bond_order": 0.82, "charge": -1.17, "hydrogen_bonds_accepted": 0, "angle_from_the_leaving_atom": 94}, {"atoms": "Si3–N6", "group": "NH(Si)", "length_ang": 1.712, "bond_order": 0.78, "charge": -1.19, "hydrogen_bonds_accepted": 0, "angle_from_the_leaving_atom": 98}, {"atoms": "Si3–O12", "group": "OH₂", "length_ang": 2.232, "bond_order": 0.21, "charge": -0.71, "hydrogen_bonds_accepted": 0, "angle_from_the_leaving_atom": 177}]}, {"point": "intermediate 1", "what": "an adduct", "molecules": "Si₄H₁₇N₄O⁺ + 3 H₂O", "free_energy_at_25_C_kJ_per_mol": {"ωB97M-V": 1.5, "PBE0-D3(BJ)": 2.1, "r²SCAN-D4": 0.2, "LC-ωPBE-D3(BJ)": -0.3, "CCSD(T)": 3.9, "ωB97M-V in C-PCM": 3.3}, "energy_without_thermal_terms_by_ωB97M-V_kJ_per_mol": -82.0, "centre": "Si3", "centre's_charge": 1.71, "centre's_neighbours": [{"atoms": "Si3–N8", "group": "NH₃, which leaves", "length_ang": 1.99, "bond_order": 0.44, "charge": -0.76, "hydrogen_bonds_accepted": 0}, {"atoms": "Si3–N2", "group": "NH(Si)", "length_ang": 1.727, "bond_order": 0.79, "charge": -1.17, "hydrogen_bonds_accepted": 0, "angle_from_the_leaving_atom": 90}, {"atoms": "Si3–N4", "group": "NH(Si)", "length_ang": 1.747, "bond_order": 0.76, "charge": -1.15, "hydrogen_bonds_accepted": 1, "angle_from_the_leaving_atom": 90}, {"atoms": "Si3–N6", "group": "NH(Si)", "length_ang": 1.735, "bond_order": 0.74, "charge": -1.19, "hydrogen_bonds_accepted": 0, "angle_from_the_leaving_atom": 92}, {"atoms": "Si3–O11", "group": "OH₂", "length_ang": 1.919, "bond_order": 0.38, "charge": -0.7, "hydrogen_bonds_accepted": 0, "angle_from_the_leaving_atom": 177}]}, {"point": "saddle 2", "what": "Between the two ends of its descents, Si3–N8 breaks and H35 moves from O12 to O10.", "unstable_mode_per_cm": "109i", "that_mode_mostly_changes": ["Si3–N8"], "free_energy_at_25_C_kJ_per_mol": {"ωB97M-V": 16.7, "PBE0-D3(BJ)": 16.5, "r²SCAN-D4": 13.3, "LC-ωPBE-D3(BJ)": 17.5, "CCSD(T)": 23.3, "ωB97M-V in C-PCM": 16.6}, "energy_without_thermal_terms_by_ωB97M-V_kJ_per_mol": -49.3, "centre": "Si3", "centre's_charge": 1.76, "centre's_neighbours": [{"atoms": "Si3–N8", "group": "NH₃, which leaves", "length_ang": 2.742, "bond_order": 0.12, "charge": -0.84, "hydrogen_bonds_accepted": 0}, {"atoms": "Si3–N2", "group": "NH(Si)", "length_ang": 1.721, "bond_order": 0.79, "charge": -1.16, "hydrogen_bonds_accepted": 1, "angle_from_the_leaving_atom": 79}, {"atoms": "Si3–N4", "group": "NH(Si)", "length_ang": 1.704, "bond_order": 0.8, "charge": -1.19, "hydrogen_bonds_accepted": 0, "angle_from_the_leaving_atom": 83}, {"atoms": "Si3–N6", "group": "NH(Si)", "length_ang": 1.704, "bond_order": 0.81, "charge": -1.17, "hydrogen_bonds_accepted": 0, "angle_from_the_leaving_atom": 79}, {"atoms": "Si3–O12", "group": "OH₂", "length_ang": 1.757, "bond_order": 0.53, "charge": -0.73, "hydrogen_bonds_accepted": 0, "angle_from_the_leaving_atom": 175}], "other_changing_bonds": [{"atoms": "O10–H35", "length_ang": 1.458, "bond_order": 0.23}, {"atoms": "O12–H35", "length_ang": 1.052, "bond_order": 0.6}], "other_imaginary_modes_counted_as_real_per_cm": ["22i"]}, {"point": "the products' complex", "molecules": "Si₄H₁₃N₃O + NH₄⁺ + 3 H₂O", "free_energy_at_25_C_kJ_per_mol": {"ωB97M-V": -71.3, "PBE0-D3(BJ)": -75.2, "r²SCAN-D4": -75.4, "LC-ωPBE-D3(BJ)": -72.8, "CCSD(T)": -71.5, "ωB97M-V in C-PCM": -77.5}, "energy_without_thermal_terms_by_ωB97M-V_kJ_per_mol": -144.2, "centre": "Si3", "centre's_charge": 1.8, "centre's_neighbours": [{"atoms": "Si3–N8", "group": "NH₄, which leaves", "length_ang": 4.455, "bond_order": 0, "charge": -0.61, "hydrogen_bonds_accepted": 0}, {"atoms": "Si3–N2", "group": "NH(Si)", "length_ang": 1.717, "bond_order": 0.76, "charge": -1.2, "hydrogen_bonds_accepted": 0}, {"atoms": "Si3–N4", "group": "NH(Si)", "length_ang": 1.712, "bond_order": 0.77, "charge": -1.19, "hydrogen_bonds_accepted": 0}, {"atoms": "Si3–N6", "group": "NH(Si)", "length_ang": 1.719, "bond_order": 0.75, "charge": -1.19, "hydrogen_bonds_accepted": 0}, {"atoms": "Si3–O10", "group": "OH", "length_ang": 1.65, "bond_order": 0.74, "charge": -0.89, "hydrogen_bonds_accepted": 1}]}], "barrier": {"at_25_C_kJ_per_mol": {"ωB97M-V": 30.7, "PBE0-D3(BJ)": 37.4, "r²SCAN-D4": 31.2, "LC-ωPBE-D3(BJ)": 32.9, "CCSD(T)": 39.4, "ωB97M-V in C-PCM": 39.2}, "range_over_the_methods_kJ_per_mol": 8.7, "that_range_as_percent_of_ωB97M-V's_barrier": 28, "by_ωB97M-V_it_runs": "from the reactants' complex to saddle 2", "its_parts_by_ωB97M-V_kJ_per_mol": {"energy_in_a_vacuum": 16.9, "the_continuum": 14.0, "zero_point_energy": -3.5, "thermal_enthalpy": -3.3, "minus_T_times_entropy": 6.6}, "the_same_rise_by_the_structures'_B3LYP-D4_kJ_per_mol": 45.1}, "rates": [{"celsius": 25, "barrier_by_ωB97M-V_kJ_per_mol": 30.7, "log10_of_the_rate_per_second_with_1_mol_per_L_of_etchant": {"ωB97M-V": 7.4, "PBE0-D3(BJ)": 6.2, "r²SCAN-D4": 7.3, "LC-ωPBE-D3(BJ)": 7.0, "CCSD(T)": 5.9, "ωB97M-V in C-PCM": 5.9}, "log10_of_the_dilute_rate_constant_from_the_separate_reactants_by_ωB97M-V_L_per_mol_s": 9.9}, {"celsius": 80, "barrier_by_ωB97M-V_kJ_per_mol": 31.7, "log10_of_the_rate_per_second_with_1_mol_per_L_of_etchant": {"ωB97M-V": 8.2, "PBE0-D3(BJ)": 7.0, "r²SCAN-D4": 8.0, "LC-ωPBE-D3(BJ)": 7.9, "CCSD(T)": 6.9, "ωB97M-V in C-PCM": 6.9}}, {"celsius": 160, "barrier_by_ωB97M-V_kJ_per_mol": 43.8, "log10_of_the_rate_per_second_with_1_mol_per_L_of_etchant": {"ωB97M-V": 7.7, "PBE0-D3(BJ)": 7.2, "r²SCAN-D4": 7.4, "LC-ωPBE-D3(BJ)": 7.6, "CCSD(T)": 7.0, "ωB97M-V in C-PCM": 7.8}}], "net_reaction": {"about": "That bond's reaction with the neutral reagent, between separate molecules in the continuum with no explicit water, each at 1 mol/L but for water, which is pure. Against eight measured equilibria, ωB97M-V's net reactions are 28 kJ/mol (109%) too favourable for the four in which HF replaces a borate's OH, and 6 (47%) off on average for the rest.", "smiles": "N[Si](N[SiH3])(N[SiH3])N[SiH3] + O >> N + O[Si](N[SiH3])(N[SiH3])N[SiH3]", "free_energy_at_25_C_kJ_per_mol": {"ωB97M-V": -50.5, "PBE0-D3(BJ)": -47.7, "r²SCAN-D4": -52.7, "LC-ωPBE-D3(BJ)": -47.5, "CCSD(T)": -50.1, "ωB97M-V in C-PCM": -55.2}, "energy_without_thermal_terms_by_ωB97M-V_kJ_per_mol": -41.2}, "other_saddles_or_held_points": {"about": "These are the structures' own B3LYP-D4 energies, with no thermal terms, above the reactants' complex. None is on the paths above.", "list": [{"between": ["the products' complex", "an adduct"], "is_a_saddle": true, "energy_kJ_per_mol": 17.1, "changing_bonds_ang": ["Si–N 2.74"]}, {"between": ["an adduct", "an adduct"], "is_a_saddle": true, "energy_kJ_per_mol": 28.3, "changing_bonds_ang": ["N–H 1.38", "O–H 1.16"]}, {"between": ["intermediate 1", "an adduct"], "is_a_saddle": true, "energy_kJ_per_mol": 35.1, "changing_bonds_ang": ["O–H 1.23", "O–H 1.19"]}, {"between": ["the products' complex", "an adduct"], "is_a_saddle": true, "energy_kJ_per_mol": 36.8, "changing_bonds_ang": ["Si–N 2.63"]}, {"between": ["intermediate 1", "an adduct"], "is_a_saddle": true, "energy_kJ_per_mol": 49.9, "changing_bonds_ang": ["N–H 1.65", "O–H 1.04", "O–H 1.18", "O–H 1.55", "O–H 1.03", "O–H 1.25"]}]}, "starts_in_the_search": 10892, "series": ["Si–NH₂, with NH₂ or NHSiH₃ on the centre, in which what changes is the number of NHSiH₃ groups on the centre", "Si(NHSiH₃)₃–NH₂ with each etchant"], "structures_ang": {"the separate cluster": ["N -1.683 1.967 0.838", "Si -0.598 0.756 0.290", "N 0.693 1.296 -0.725", "Si 1.184 0.576 -2.216", "N 0.126 0.011 1.661", "Si 1.791 -0.418 1.836", "N -1.451 -0.433 -0.621", "Si -1.485 -2.130 -0.303", "H -1.323 2.717 1.427", "H -2.371 2.342 0.186", "H 1.184 2.150 -0.459", "H 2.419 1.266 -2.667", "H 1.474 -0.873 -2.068", "H 0.166 0.707 -3.294", "H -0.473 -0.176 2.466", "H 2.691 0.764 1.925", "H 2.274 -1.250 0.705", "H 1.926 -1.196 3.094", "H -2.026 -0.116 -1.403", "H -2.265 -2.776 -1.390", "H -2.129 -2.464 0.996", "H -0.123 -2.722 -0.276"], "the reactants' complex": ["Si 2.067 -2.447 0.469", "N 1.170 -1.736 -0.841", "Si -0.180 -0.716 -0.693", "N -1.548 -1.378 -1.452", "Si -1.762 -3.031 -1.946", "N -0.462 -0.292 0.922", "Si -1.851 -0.685 1.881", "N 0.213 0.842 -1.571", "O -1.022 3.060 1.768", "O 1.403 1.789 1.939", "O -1.826 2.599 -0.803", "O 2.738 1.698 -0.465", "H 3.094 -3.329 -0.136", "H 2.740 -1.420 1.304", "H 1.188 -3.247 1.356", "H 1.518 -1.945 -1.778", "H -2.349 -0.763 -1.614", "H -1.466 -3.965 -0.831", "H -3.176 -3.186 -2.362", "H -0.878 -3.392 -3.083", "H 0.214 0.340 1.373", "H -2.138 -2.140 1.821", "H -3.076 0.030 1.437", "H -1.553 -0.296 3.279", "H 1.120 1.238 -1.245", "H 0.290 0.717 -2.587", "H -1.554 2.825 0.123", "H -0.934 3.995 2.006", "H -0.116 2.680 1.865", "H 1.995 1.845 2.703", "H 1.980 1.809 1.140", "H -0.529 1.566 -1.393", "H -1.894 3.449 -1.263", "H 3.186 2.497 -0.785", "H 3.399 0.990 -0.537"], "saddle 1": ["Si 0.230 0.234 -2.886", "N -0.927 0.355 -1.586", "Si -0.995 -0.436 -0.051", "N -1.346 -2.092 0.200", "Si -0.327 -3.462 0.510", "N -0.207 0.393 1.223", "Si 0.004 -0.075 2.872", "N -2.790 0.150 0.320", "O -0.308 3.201 -0.814", "O 3.030 0.249 0.394", "O 2.103 2.813 0.440", "O 1.043 -1.196 -0.554", "H 0.481 -1.159 -3.331", "H -0.369 0.983 -4.019", "H 1.523 0.864 -2.533", "H -1.841 0.659 -1.931", "H -2.338 -2.319 0.272", "H 0.652 -3.209 1.593", "H -1.240 -4.551 0.944", "H 0.411 -3.940 -0.687", "H 0.381 1.175 0.929", "H 1.252 -0.845 3.120", "H -1.147 -0.921 3.272", "H 0.052 1.140 3.724", "H -2.863 1.174 0.295", "H -3.500 -0.210 -0.331", "H -0.272 3.714 -1.636", "H 1.997 3.175 1.333", "H -0.565 2.296 -1.090", "H 3.813 0.254 -0.178", "H 1.252 3.007 -0.024", "H 2.706 1.186 0.403", "H -3.089 -0.134 1.260", "H 1.363 -1.796 -1.245", "H 1.831 -0.678 -0.207"], "intermediate 1": ["Si -2.077 -1.024 1.490", "N -1.698 -0.349 -0.060", "Si -0.173 -0.051 -0.813", "N 0.464 1.545 -1.129", "Si 2.066 2.091 -0.691", "N 0.813 -1.419 -1.220", "Si 0.330 -3.058 -1.448", "N -1.055 -0.052 -2.597", "O 1.949 -1.986 1.942", "O -1.215 3.219 0.597", "O 0.682 0.061 0.902", "O 0.088 1.937 2.620", "H -1.993 -0.049 2.607", "H -1.186 -2.161 1.826", "H -3.476 -1.514 1.415", "H -2.519 -0.274 -0.659", "H 0.166 1.961 -2.013", "H 2.113 2.677 0.668", "H 3.068 0.998 -0.761", "H 2.435 3.143 -1.670", "H 1.802 -1.310 -0.987", "H 0.220 -3.838 -0.184", "H -1.005 -3.069 -2.098", "H 1.311 -3.758 -2.316", "H -1.558 -0.926 -2.787", "H -1.738 0.704 -2.725", "H 1.338 -2.738 2.007", "H 0.464 0.757 1.604", "H 2.243 -1.826 2.853", "H -0.983 4.148 0.445", "H -0.689 2.711 -0.063", "H 1.162 -0.719 1.315", "H -0.362 0.047 -3.345", "H -0.437 2.509 2.004", "H -0.553 1.612 3.272"], "saddle 2": ["Si -0.616 -2.504 1.856", "N 0.555 -1.430 1.119", "Si 0.245 -0.375 -0.204", "N -0.181 -1.072 -1.699", "Si -0.002 -0.357 -3.265", "N 1.083 1.100 -0.368", "Si 0.521 2.740 -0.284", "N 2.745 -1.287 -0.864", "O 0.904 0.511 3.331", "O -1.594 1.264 2.625", "O -3.201 0.788 -1.235", "O -1.313 0.203 0.369", "H 0.147 -3.570 2.545", "H -1.453 -1.778 2.839", "H -1.516 -3.113 0.844", "H 1.497 -1.821 1.107", "H -0.525 -2.033 -1.683", "H 1.421 -0.227 -3.679", "H -0.598 1.001 -3.301", "H -0.701 -1.229 -4.241", "H 2.077 1.003 -0.566", "H 1.550 3.592 -0.926", "H 0.319 3.213 1.110", "H -0.770 2.892 -0.998", "H 3.013 -0.876 -1.761", "H 3.563 -1.208 -0.255", "H 1.584 1.165 3.107", "H 2.610 -2.285 -1.042", "H 0.931 -0.142 2.595", "H -1.688 2.227 2.552", "H -0.687 1.110 3.005", "H -3.514 0.013 -1.730", "H -2.868 1.400 -1.913", "H -2.072 0.422 -0.291", "H -1.467 0.666 1.301"], "the products' complex": ["Si 2.409 0.033 2.814", "N 0.959 0.128 1.873", "Si 0.574 -0.812 0.488", "N 1.744 -2.045 0.280", "Si 3.007 -2.073 -0.904", "N 0.639 0.235 -0.874", "Si 1.294 1.834 -0.894", "N -2.571 0.844 -2.198", "O -2.374 2.203 0.317", "O -0.903 -1.532 0.639", "O -2.764 -0.054 1.847", "O -2.304 -1.896 -1.694", "H 3.619 0.161 1.964", "H 2.383 1.147 3.794", "H 2.531 -1.247 3.563", "H 0.252 0.781 2.215", "H 1.678 -2.867 0.882", "H 3.896 -3.218 -0.587", "H 2.496 -2.246 -2.290", "H 3.802 -0.820 -0.882", "H 0.275 -0.113 -1.762", "H 1.291 2.306 -2.301", "H 0.489 2.791 -0.084", "H 2.680 1.884 -0.366", "H -1.829 1.173 -2.825", "H -3.480 1.038 -2.631", "H -2.503 1.351 -1.289", "H -1.766 -1.873 -0.866", "H -2.996 2.938 0.437", "H -1.606 -1.015 1.127", "H -1.492 2.598 0.421", "H -2.466 -0.192 -2.045", "H -2.647 0.811 1.387", "H -1.757 -2.371 -2.338", "H -2.559 0.120 2.778"]}, "run_times": ["search by a learned potential (OrbMol-v2) plus a model of solvation (35 atoms): 1,218 s on 32 vCPUs (AMD EPYC).", "convergence of saddles, with the descents to their ends, by B3LYP-D4 in C-PCM water, in PySCF, 7 runs (35 atoms): 719 to 1,233 s each on 16 vCPUs (AMD EPYC, Intel Xeon).", "relaxation of the lowest candidates by B3LYP-D4 in C-PCM water, in PySCF, 4 runs (35 atoms): 544 to 758 s each on 16 vCPUs (AMD EPYC, Intel Xeon).", "vibrations by B3LYP-D4 in C-PCM water, in PySCF, 5 runs (35 atoms): 1,041 to 1,222 s each on 32 vCPUs (AMD EPYC).", "search by a learned potential (OrbMol-v2) plus a model of solvation, 3 runs (13 to 22 atoms): 310 to 445 s each on 16 vCPUs (AMD EPYC).", "relaxation of the lowest candidates by B3LYP-D4 in C-PCM water, in PySCF, 2 runs (21 to 22 atoms): 268 to 413 s each on 8 vCPUs (AMD EPYC).", "vibrations by B3LYP-D4 in C-PCM water, in PySCF, 2 runs (21 to 22 atoms): 444 to 590 s each on 16 vCPUs (AMD EPYC).", "relaxation of the lowest candidates by B3LYP-D4 in C-PCM water, in PySCF, 3 runs (3 to 13 atoms): 17 to 107 s each on 4 vCPUs (AMD EPYC, Intel Xeon).", "vibrations by B3LYP-D4 in C-PCM water, in PySCF, 3 runs (3 to 13 atoms): 7 to 149 s each on 4 vCPUs (AMD EPYC, Intel Xeon).", "search by a learned potential (OrbMol-v2) plus a model of solvation, 2 runs (3 to 4 atoms): 10 to 14 s each on 4 vCPUs (AMD EPYC).", "def2-TZVPD single points in PySCF, in four functionals in SMD water, and in ωB97M-V also in C-PCM and a vacuum, 5 runs (35 atoms): 703 to 876 s each on 8 vCPUs (AMD EPYC, Intel Xeon).", "def2-TZVPD single points in PySCF, in four functionals in SMD water, and in ωB97M-V also in C-PCM and a vacuum, 5 runs (3 to 22 atoms): 14 to 417 s each on 4 vCPUs (AMD EPYC)."]}